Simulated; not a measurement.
{"formula": "NaScCl4", "space_group": "C2/c", "property": "refractive index and optical absorption", "method": {"name": "r²SCAN+rVV10 by independent particles, moved to HSE06's gap, without excitons, local fields, phonons or spin–orbit coupling", "program": "dft", "known_error": "In our tests on 54 crystals with direct gaps over 1.2 eV, it missed the refractive index measured below the gap by 3% on average, while Abbe numbers were about a quarter too high, and absorption near the edge was often only half the measured."}, "notes": ["The onsets rest on HSE06's gap, which is too narrow in such halides, and leave out excitons, which lower a real edge and so take back part of that error. In our tests on five, that gap lay from 1.5 eV under the measured edge of absorption to 0.3 above it.", "Coordinates of k are in the reciprocal axes of the conventional cell.", "The remaining notes are on the crystal's structure and ground state.", "The gap of a halide in r²SCAN+rVV10 is typically 25 to 35% too narrow, by our tests."], "structure": {"cell": {"a": 7.293, "b": 15.343, "c": 6.414, "beta": 122.44}, "sites": [["Na", "4e", 0, 0.1975, 0.25], ["Sc", "4e", 0, 0.9323, 0.25], ["Cl", "8f", 0.2241, 0.0543, 0.2129], ["Cl", "8f", 0.2408, 0.1745, 0.7493]], "relaxed_in": "r²SCAN+rVV10", "starting_structure": "a calculated one from the Alexandria database"}, "values": {"refractive_index_at_long_wavelengths": 1.74, "electronic_permittivity": 3.02, "refractive_index_at_589_nm": 1.77, "refractive_index_at_589_nm_by_polarisation": {"at 58° from c": 1.75, "along b": 1.78, "at 25° from a": 1.79}, "birefringence_at_long_wavelengths": 0.038, "birefringence_at_589_nm": 0.044, "abbe_number": 32, "onset_of_direct_absorption_at_1_per_μm_eV": 5.28, "onset_above_band_gap_eV": 0.23, "onset_of_direct_absorption_at_10_per_μm_eV": 5.49, "direct_absorption_at_589_nm_per_μm": 0, "efficiency_of_an_ideal_solar_cell_0.5_μm_thick_by_direct_absorption_percent": 0.0}, "ground_state": {"method": "r²SCAN+rVV10", "program": "dft", "energy_above_hull_meV_per_atom": 27, "magnetic_order": "none"}, "notes_on_the_results": {"notes": ["Every transition is moved up by 1.11 eV, which makes the least direct gap 5.12 eV, as in HSE06. The band gap in HSE06 is 5.04 eV, and without phonons nothing is absorbed between the two.", "The transition across r²SCAN+rVV10's least direct gap, at a point near k = (0.03, 1, 0.44), is forbidden or nearly so: its Kane energy 2|p|²/m is under 0.01 eV. The first transition at that point whose mean Kane energy is 1 eV or more lies 1.00 eV higher.", "Some polarisation reaches 1 per μm at 5.23 eV, and at 5.40 eV all of them do, a spread of 0.17 eV. The first polarisation lies at 57° from c and the last along b, 90° apart.", "Up to 12 eV, the mean ε₂, smoothed by 0.1 eV, has peaks of 4.1 at 6.1 eV, 3.3 at 8.0 eV and 2.5 at 9.2 eV.", "The remaining notes are on the crystal's structure and ground state.", "Another structure of this formula, a measured one (COD 8103977) in space group Pbcn, lies 26 meV per atom below the crystal."]}, "run_times": {"this_property": ["HSE06 single point with band energies (12 atoms, 20 k-points, bands at 5 k-points): 15 s on 16 vCPUs (Intel Xeon).", "r²SCAN+rVV10 single point with independent-particle optics (12 atoms, 63 k-points, 114 bands, k·p interpolation between the k-points): 84 s on 4 vCPUs (Intel Xeon).", "r²SCAN+rVV10 single point with independent-particle optics (12 atoms, 63 k-points, 1 k-point for the optics, 38 empty bands): 35 s on 4 vCPUs (Intel Xeon).", "Together these used 12 vCPU-minutes."]}}